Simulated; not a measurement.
{"formula": "LiTaO2", "space_group": "P6_3/mmc", "property": "electronic permittivity and Born charges", "method": {"name": "HSE06 perturbation theory, with the ions held, on the structure from r²SCAN", "program": "dft", "known_error": "In our tests of HSE06 on 19 crystals without moments, the electronic permittivity was typically 2% from the measured one, and at worst 35% too low."}, "notes": ["The indices and the reflectance, at normal incidence, hold well below the gap and above the vibrations, and the polarisability is by Clausius and Mossotti's relation. A single permittivity is a mean over directions, and the single index and the reflectance follow from the mean electronic permittivity. The principal indices are listed lowest first, and the birefringence is their spread.", "Tensors have x along a and y in the plane of a and b, and a Born tensor is that of the atom at its site's listed position, with a row for each direction of the field.", "The structure's stability wasn't tested in HSE06.", "The values leave out spin–orbit coupling.", "The remaining notes are on the crystal's structure and ground state.", "The gap in r²SCAN is typically 20 to 30% too narrow, by our tests.", "With spin–orbit coupling a gap in r²SCAN is usually too narrow, so it needn't be nearer the real one than the gap without."], "values": {"electronic_permittivity": 7.18, "refractive_index": 2.68, "principal_refractive_indices": [1.868, 3.005, 3.005], "birefringence": 1.138, "reflectance_below_the_gap": 0.208, "electronic_polarisability_Å3_per_formula_unit": 6.1, "electronic_permittivity_tensor": [[9.03, 0, 0], [0, 9.03, 0], [0, 0, 3.49]], "born_charges_e": [{"site": "Li", "mean": 1.31, "tensor": [[1.11, 0, 0], [0, 1.11, 0], [0, 0, 1.7]]}, {"site": "Ta", "mean": 2.56, "tensor": [[3.02, 0, 0], [0, 3.02, 0], [0, 0, 1.63]]}, {"site": "O", "mean": -1.93, "tensor": [[-2.07, 0, 0], [0, -2.07, 0], [0, 0, -1.67]]}]}, "structure": {"cell": {"a": 2.891, "c": 10.481}, "sites": [["Li", "2a", 0, 0, 0], ["Ta", "2c", "1/3", "2/3", 0.25], ["O", "4f", "1/3", "2/3", 0.6227]], "relaxed_in": "r²SCAN", "starting_structure": "a calculated one from the Alexandria database"}, "ground_state": {"method": "r²SCAN", "program": "dft", "energy_above_hull_meV_per_atom": 0, "magnetic_order": "none"}, "run_times": {"this_property": ["HSE06 single point (8 atoms, 72 k-points): 6 s on 16 vCPUs (AMD EPYC).", "HSE06 DFPT permittivity and Born charges with their ground state (8 atoms, 72 k-points, 72-point k-mesh for the field's response in a reduced basis, 32-point k-mesh for the exact exchange in that response): 6.5 min on 16 vCPUs (Intel Xeon).", "Together these used 1.8 vCPU-hours."]}}